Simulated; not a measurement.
{"formula": "Rb2CaBe2S4", "space_group": "C2/m", "property": "electric field gradients and quadrupole couplings", "method": {"name": "r²SCAN", "program": "dft", "known_error": "In our tests on 74 crystals, 83 quadrupole couplings of various elements lay typically 10% from the measured ones, and within 25% four times in five, though small ones can be far off."}, "notes": ["The gradients are for atoms at rest. Vzz is the tensor's principal value of largest size. A coupling is the size of eQVzz/h, for the isotope's tabulated quadrupole moment Q (Stone, IAEA, INDC(NDS)-0833, 2021). A site's number counts its element's sites in the structure's order.", "The remaining notes are on the crystal's structure and ground state.", "The gap in r²SCAN is typically 20 to 30% too narrow, by our tests."], "structure": {"cell": {"a": 14.793, "b": 3.814, "c": 7.778, "beta": 110.47}, "sites": [["Rb", "4i", 0.129, 0, 0.5375], ["Ca", "2a", 0, 0, 0], ["Be", "4i", 0.3246, 0, 0.0341], ["S", "4i", 0.2079, 0, 0.1382], ["S", "4i", 0.4625, 0, 0.2215]], "relaxed_in": "r²SCAN", "starting_structure": "a calculated one from the Alexandria database"}, "values": {"sites": {"Rb": {"Vzz_1e21_V_per_m2": -3.99, "asymmetry": 0.07, "Vzz_axis": "at 62° to its shortest bond (to S)", "isotope": "87Rb", "quadrupole_coupling_size_MHz": 12.9, "highest_NQR_line_MHz": 6.44}, "Ca": {"Vzz_1e21_V_per_m2": 4.13, "asymmetry": 0.21, "isotope": "43Ca", "quadrupole_coupling_size_MHz": 4.08, "highest_NQR_line_MHz": 0.87}, "Be": {"Vzz_1e21_V_per_m2": -0.38, "asymmetry": 0.11, "isotope": "9Be", "quadrupole_coupling_size_MHz": 0.48, "highest_NQR_line_MHz": 0.241}, "S1": {"Vzz_1e21_V_per_m2": -4.1, "asymmetry": 0.79, "isotope": "33S", "quadrupole_coupling_size_MHz": 6.88, "highest_NQR_line_MHz": 3.78}, "S2": {"Vzz_1e21_V_per_m2": 5.41, "asymmetry": 0.44, "isotope": "33S", "quadrupole_coupling_size_MHz": 9.09, "highest_NQR_line_MHz": 4.69}}}, "ground_state": {"method": "r²SCAN", "program": "dft", "energy_above_hull_meV_per_atom": 43, "magnetic_order": "none"}, "run_times": {"this_property": ["r²SCAN single point with electric field gradients (9 atoms, 200 k-points): 13 s on 4 vCPUs (Intel Xeon)."]}}